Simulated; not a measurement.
{"formula": "Co4PdGa5", "space_group": "P4/mmm", "property": "magnetocrystalline anisotropy and orbital moments", "method": {"name": "r²SCAN with spin–orbit coupling, in the projected form, by second variation, summed by tetrahedra", "program": "dft", "known_error": "On 20 ferromagnetic metals in our tests, given their measured structures and orders, it had the measured easy direction for 16 and the anisotropy constant within a factor of two for 10, but another order can reverse its sign. r²SCAN has no unique form for spins that can tilt. On 60 random magnets with small cells, in the DFT code but with smearing, older PAW data and coarser k-meshes, the spin–orbit part in its multicollinear form, which we trust less, differed from the projected form's by a median of 21%, and had the other sign for 6. In the projected form, second variation came within 10% of self-consistent runs for 56 of the 58 of those that had both."}, "notes": ["The anisotropy is for 0 K, and includes the dipolar energy. We haven't tested the orbital moments against measurements.", "The remaining notes are on the crystal's structure and ground state.", "r²SCAN puts the magnetic metals Cr, Fe and Co too low in energy beside many of their compounds, so one that has been made can seem unstable, most of all where that element is among its competing phases.", "r²SCAN can give a metal moments that are too large, or that the real one lacks, and can choose the wrong order."], "caution": "Some of these results are doubtful; see the notes after them.", "structure": {"cell": {"a": 2.907, "c": 14.487}, "sites": [["Co", "2g", 0, 0, 0.2102], ["Co", "2g", 0, 0, 0.4041], ["Pd", "1a", 0, 0, 0], ["Ga", "1d", 0.5, 0.5, 0.5], ["Ga", "2h", 0.5, 0.5, 0.1162], ["Ga", "2h", 0.5, 0.5, 0.3074]], "relaxed_in": "r²SCAN", "starting_structure": "a calculated one from the Alexandria database"}, "values": {"anisotropy_constant_MJ_per_m3": -0.039, "anisotropy_energy_meV_per_magnetic_atom": -0.0075, "easy_plane_at_right_angles_to": "c", "direction_is_clear_of_the_k_point_error": true, "orbital_moments_μB": {"spins along c": {"Co1": 0.028, "Co2": 0.029, "Pd": 0.001}, "spins along a": {"Co1": 0.042, "Co2": 0.033, "Pd": 0.004}}}, "ground_state": {"method": "r²SCAN", "program": "dft", "energy_above_hull_meV_per_atom": 28, "magnetic_order": "antiferromagnetic"}, "notes_on_the_results": {"notes": ["In the calculated order, spins are opposed in all of the Co2–Co2 pairs at 2.78 Å and in all of the Co1–Co2 pairs at 2.81 Å. An element's sites are numbered as they come in the structure. The real crystal's pattern can be another.", "Spin–orbit coupling is added to the collinear state by second variation. In r²SCAN the spin moments within atomic spheres are Co1 ±0.93, Co2 ±0.76, Pd ±0.04 μB.", "The spins lie in the plane at right angles to c. Along c they cost 0.0075 meV per magnetic atom more, so K = −0.0393 MJ/m³, to within about 0.0141 from the k-points and how they are summed.", "In meV per magnetic atom, the energy along a less that along c is made of −0.0007 from spin–orbit coupling in second variation with smearing, +0.0013 from removing the smearing and −0.0081 from the dipolar fields between the atoms (without a sample's shape). Half the change in each element's spin–orbit energy is Co −0.0187, Pd +0.0066, Ga +0.0102. That splits what two elements cause together equally between them, and would add up to the first part if second order were exact. The shares leave out what removing the smearing adds, so they are at best a rough guide to which element causes the anisotropy.", "Orbital moments are means over a site's atoms, projected on orthogonalised (Löwdin) atomic orbitals, in second variation, and positive where parallel to the atom's spin.", "The elements' parts nearly cancel, so second variation may be far off a self-consistent result.", "The dipolar part is summed over the spin density of the run without spin–orbit coupling. It leaves out each atom's field on itself, taking an atom to be all the points that lie nearest to it. With touching spheres as the atoms, it would be −0.0075 meV per magnetic atom, in place of −0.0081.", "In its projected form, r²SCAN sees the spin density only along the direction that is being tested, so a tilt of the spins away from that direction has no exchange field.", "By the DFT code's own check, second variation's spin–orbit part may be off even in sign, through terms of higher order in the coupling or too coarse a k-mesh.", "The finest k-mesh has 1,296 points. The directions' energies are summed on it by tetrahedra, which have no smearing but converge more slowly with the k-mesh. The density, the spin and orbital moments and the elements' shares have a Gaussian smearing of 0.1 eV. The PAW data and the cutoff, of 561 eV, are the defaults of the DFT code."]}, "run_times": {"this_property": ["r²SCAN single point (20 atoms, 162 k-points, spin-polarised): 49 s on 8 vCPUs (Intel Xeon).", "NumPy and SciPy, dipolar sum over the spin density: 15 s on 8 vCPUs (Intel Xeon).", "r²SCAN single point with force-theorem magnetic anisotropy, continued from the converged state, 2 runs (20 atoms, 162 k-points, spin-polarised): 3.9 min and 13 min (1,296-point k-mesh for the non-self-consistent bands) on 8 vCPUs (Intel Xeon).", "Together these used 2.4 vCPU-hours."]}}